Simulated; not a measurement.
{"formula": "MgPt3O6", "space_group": "Cmmm", "property": "point defect", "of": {"defect": "N on O's site", "site": ["O", "8p", 0.2129, 0.3727, 0]}, "method": {"name": "HSE06 supercell at one k-point, with the atoms held where r²SCAN left them after a search in PBEsol, and corrected for its size", "program": "VASP 6.6.1, with our DFT code for the band gap and the permittivities, and pydefect 0.10.1 for the correction", "known_error": "Only two deep acceptors' levels were checked, which were 0.06 and 0.13 eV deeper than measured."}, "notes": ["Only the nearest neighbours are listed, so longer bonds may be left out."], "caution": "The crystal's structure or ground state is in some doubt; see the notes after the results.", "structure": {"cell": {"a": 7.094, "b": 9.909, "c": 3.187}, "sites": [["Mg", "2a", 0, 0, 0], ["Pt", "2b", 0.5, 0, 0], ["Pt", "4f", 0.25, 0.25, 0.5], ["O", "4j", 0, 0.1482, 0.5], ["O", "8p", 0.2129, 0.3727, 0]], "relaxed_in": "r²SCAN", "starting_structure": "a calculated one from the Materials Project"}, "values": {"host_band_gap_eV": 1.33}, "ground_state": {"method": "r²SCAN", "program": "our DFT code", "energy_above_hull_meV_per_atom": 0, "magnetic_order": "none"}, "notes_on_the_results": {"notes": ["Charges from +1 to −1 were calculated, in a supercell of 80 atoms whose images lie 9.5 Å apart. There, at one k-point, VASP relaxed eight defect structures with PBEsol, and then, with r²SCAN, the best at each charge that the defect held. A relaxation stops, often at its first step in the second functional, once it is predicted to gain under 4 meV more in the first or 8 meV in the second, and that gain is counted. One that runs out of steps may have up to 50 meV left. The size correction (after Kumagai and Oba) uses a static permittivity of 12.2 to 18.6 by axis. Of two sites it is on the one that is lowest at a charge of −1, by 1.28 eV in PBEsol. Its other charges were started only there, and on another site its levels may differ.", "VASP then ran HSE06 on three of the defect's structures and on the perfect cell, with the atoms held. Those are the states that were stable in r²SCAN or might become so, and the hybrid hasn't tested any other charge. The valence-band top is the perfect cell's highest level, moved by r²SCAN's step from its k-point to the true top, and the gap of 1.3 eV is HSE06's by our DFT code. These values leave out spin–orbit coupling, which narrows the ground state's gap by 0.04 eV.", "As the Fermi level rises through the gap, the defect's charge goes from 0 to −1. (0/−1) lies 0.40 eV above the valence-band top and 0.93 eV below the conduction-band bottom. No positive state was found to be stable in the gap.", "Counting from the valence-band top, the study from r²SCAN's energies, in the same gap, has (0/−1) at 0.40 eV.", "At a charge of −1, it has 3 Pt at 1.92 to 2.01 Å and 1 Mg at 2.27 Å, where O had 3 Pt at 1.97 to 2.02 Å and 1 Mg at 2.40 Å. At a charge of 0, with one unpaired electron and 57% of the atoms' spin on one N, it has 3 Pt at 1.87 to 1.95 Å, where O had 3 Pt at 1.97 to 2.02 Å and 1 Mg at 2.40 Å, and lies 0.3 Å off the site.", "The remaining notes are on the crystal's structure and ground state.", "In our tests on compounds of Rh, Ir, Pd, Pt or Au with oxygen or a halogen, so narrow a gap in r²SCAN was typically 45 to 65% narrower than HSE06's, which may itself be too wide."]}, "run_times": {"this_property": ["Our DFT code, r²SCAN single point (10 atoms, 105 k-points): 5 s on 4 vCPUs (Intel Xeon).", "Our DFT code, HSE06 single point with band energies (10 atoms, 150 k-points, bands at 5 k-points): 49 s on 16 vCPUs (Intel Xeon).", "Our DFT code, r²SCAN single point with band energies (10 atoms, 150 k-points, bands at 4 k-points): 10 s on 4 vCPUs (Intel Xeon).", "Our DFT code, r²SCAN DFPT Γ-point phonons, permittivity and Born charges with their ground state (10 atoms, 336 k-points, 1,344-point k-mesh for the field's response in a reduced basis): 13 min on 16 vCPUs (Intel Xeon).", "pydefect, finite-size charge corrections, 9 runs: 2 to 3 s each on 4 vCPUs (AMD EPYC), summing to 22 s.", "Its runs, timed or not, include those on the perfect crystal, and the semilocal search for the defect's structures."]}}